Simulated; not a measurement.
{"formula": "BaSr2ZrO5", "space_group": "Immm", "property": "orbital make-up of the electronic states", "method": {"name": "r²SCAN, with Löwdin's projections of the states", "program": "our DFT code", "known_error": "In our tests on 61 crystals, our DFT code and VASP agreed within 0.05 eV on a centre and 1 point on a share nine times in ten, but another choice of orbitals often changes a share by 10 to 60% of itself, and typically moves a centre by 0.1 eV, or by 0.3 for an early metal's d and 0.7 for a metal's p."}, "notes": ["Our DFT code projects the states on free atoms' orbitals, made orthogonal by Löwdin's method, and our own script averages over energy, so counts and shares are approximate.", "A shell's centre is the mean energy of the middle 80% of its filled states, over all its element's atoms, and its marks are the means around their 10% and 90% points. Its count includes its share of the bonds, so a formally empty shell has one too.", "What a shell has below the lowest energy that is counted, as in the 2s bands of N, O and F, is left out, so its count can be short.", "Energies are from the valence-band top, and states are counted down to −12 eV, or −17 for Ba 5p. A shell may have gaps between its marks, so its centre is a mean and needn't be a level. Weight in a distant band can pull a mark far out, and the centre too.", "The shares of the highest filled and the lowest empty state are means over any states that are degenerate with them. Those within 0.3 eV can differ, since a flatter band nearby can outweigh that state.", "The rest of the states lies in shells that aren't named, such as most elements' outer s, or in no orbital, as between the atoms. Most metals' empty p shells aren't projected on, so their neighbours' counts and shares take in part of that weight.", "The empty d shells of Ba and Sr are projected on for the shares, and not for the counts.", "The d shells of Ba and Sr are wide enough to take in part of the neighbours' states, so their weight in the filled states can be too high.", "These states are calculated without spin–orbit coupling, which would split Ba 5p.", "The remaining notes are on the crystal's structure and ground state.", "The gap in r²SCAN is typically 20 to 30% too narrow, by our tests."], "values": {"filled_shells": {"Ba 5p": {"electrons_per_atom": 5.9, "centre_eV": -11.42, "lower_mark_eV": -11.6, "upper_mark_eV": -11.2}, "Zr 4d": {"electrons_per_atom": 1.9, "centre_eV": -2.59, "lower_mark_eV": -3.8, "upper_mark_eV": -1.7}, "O 2p": {"electrons_per_atom": 5.2, "centre_eV": -1.39, "lower_mark_eV": -2.9, "upper_mark_eV": -0.4}}, "shares_within_0.3_eV_of_the_valence_band_top_percent": {"O 2p": 94, "Sr 4d": 2, "Ba 5d": 1, "the rest": 2}, "shares_within_0.3_eV_of_the_conduction_band_bottom_percent": {"Ba 5d": 42, "Sr 4d": 42, "Zr 4d": 8, "O 2p": 3, "the rest": 6}, "shares_of_the_highest_filled_state_percent": {"O 2p": 97, "Ba 5d": 1, "the rest": 1}, "shares_of_the_lowest_empty_state_percent": {"Ba 5d": 46, "Sr 4d": 39, "Zr 4d": 6, "O 2p": 1, "the rest": 8}}, "structure": {"cell": {"a": 4.08, "b": 6.102, "c": 11.984}, "sites": [["Ba", "2a", 0, 0, 0], ["Sr", "4j", 0.5, 0, 0.2838], ["Zr", "2c", 0.5, 0.5, 0], ["O", "2d", 0.5, 0, 0.5], ["O", "8l", 0, 0.2381, 0.3708]], "relaxed_in": "r²SCAN", "starting_structure": "a calculated one from the Alexandria database"}, "ground_state": {"method": "r²SCAN", "program": "our DFT code", "energy_above_hull_meV_per_atom": 58, "magnetic_order": "none"}, "notes_on_the_results": {"notes": ["The highest energy at which Ba 5p holds most of the states is −11.10 eV, and the next band begins 6.65 eV above that."]}, "run_times": {"this_property": ["Our DFT code, r²SCAN single point with density of states, 2 runs (9 atoms, 7×7×7 k-mesh, 14×14×14 k-mesh for the density of states): 18 to 19 s each on 16 vCPUs (AMD EPYC).", "Of these, the runs added for the analysis of the shells (methods run: r²SCAN) used 4.8 vCPU-minutes.", "Of these, the runs added for the analysis of the band edges (methods run: r²SCAN) used 5.1 vCPU-minutes.", "A calculation may also rest on runs that weren't added for it."]}}